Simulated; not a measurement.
{"formula": "NbPtCu4", "space_group": "F-43m", "property": "optical response and colour of a metal", "method": {"name": "r²SCAN", "program": "dft", "known_error": "In our tests on 21 metals, its reflectance near 633 nm missed the measured one by 4 percentage points in the median, but by 19 to 28 in copper, TiN and AuAl₂, and in an earlier test by 38 in VN."}, "notes": ["The spectrum is that of independent particles, without local fields or spin–orbit coupling. The free electrons' damping isn't calculated, but taken as 0.1 eV. The transitions between bands are smeared by 0.1 eV, and their lifetimes, which would smooth peaks and dips, are left out.", "A reflectance is a flat surface's at normal incidence, and the colour is that of its mirror reflection in daylight. They and ε are means over polarisations. The film is free-standing and has that mean ε, and the sunlight is AM1.5G. The sphere is far smaller than the wavelength, and a value for a range is a mean over photon energy. The dip is the lowest clear local minimum from 390 to 750 nm, and its place is only rough.", "r²SCAN puts the filled d bands of Cu too high, so any transitions from them begin too low, in a true metal by some tenths of an eV.", "The lowest plasmon is taken as the first energy at which ε₁ rises through zero with an ε₂ under 2, or under 5 if that zero is sharp. The strongest peak of energy loss can lie far higher. Over 8 eV ε₁ often grazes zero, so the plasmon can be many eV wide, and another zero could have counted. Its energy hasn't been tested against measurement."], "values": {"unscreened_plasma_energy_of_free_electrons_eV": 3.7, "lowest_plasmon_eV": 15.56, "interband_onset_eV": null, "reflectance_percent": {"450 nm": 50, "550 nm": 57, "633 nm": 53, "650 nm": 53}, "permittivity_at_633_nm": {"ε1": 4.9, "ε2": 23}, "dip_in_reflectance": {"wavelength_nm": 460, "reflectance_percent": 50}, "interband_ε2": {"0.5 eV": 17, "0.75 eV": 42, "1 eV": 55, "1.25 eV": 35, "1.5 eV": 37, "2 eV": 23, "3 eV": 24, "5 eV": 8.0}, "colour_CIELAB": {"L*": 79, "a*": -4, "b*": 3, "C*": 5}, "sunlight_absorbed_by_an_opaque_piece_percent": 41, "daylight_through_a_10_nm_film_percent": 17, "absorption_of_a_small_sphere_in_water_um2_per_um3": {"400 to 700 nm": 11, "700 to 1350 nm": 3.7}, "mean_interband_ε2_from_800_to_2500_nm": 40}, "structure": {"cell": {"a": 6.756}, "sites": [["Nb", "4a", 0, 0, 0], ["Pt", "4c", 0.25, 0.25, 0.25], ["Cu", "16e", 0.6248, 0.6248, 0.6248]], "relaxed_in": "r²SCAN", "starting_structure": "a calculated one from the Alexandria database"}, "ground_state": {"method": "r²SCAN", "program": "dft", "energy_above_hull_meV_per_atom": 45, "magnetic_order": "none"}, "notes_on_the_results": {"notes": ["The mean ε₁ first rises through zero at 0.45 eV, but with an ε₂ of 26 that is too damped to count as a plasmon. The lowest zero that is sharp, or has little loss, is the plasmon at 15.56 eV.", "Up to 8 eV, the mean ε₂ of the transitions between bands has local peaks of 55 at 1.0 eV and 24 at 3.0 eV. It is already over 1 at 0.3 eV, the lowest energy that is looked at, so no onset is given. A clear window, in which it stays under 1 just above the plasmon, is looked for only where the plasmon lies under 5 eV.", "The absorption of a small sphere of it in water has no strong, clear peak between 0.5 and 5 eV, but rises to 65 μm² per μm³ by 5 eV. The sphere's plasmon needs ε₁ near −3.5 and a small ε₂."]}, "run_times": {"this_property": ["r²SCAN single point with independent-particle optics (6 atoms, 9×9×9 k-mesh, 89 bands, k·p interpolation between the k-points): 33 s on 4 vCPUs (AMD EPYC)."]}}